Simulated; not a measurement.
{"formula": "Y7Rh3", "space_group": "P6_3mc", "property": "dilute substitutional solute", "of": {"solute": "Mg"}, "method": {"name": "r²SCAN supercell, relaxed in a fixed cell and corrected for its strain", "program": "dft", "known_error": "In pure non-magnetic metals, plain r²SCAN missed 22 measured heats of solution by 0.13 eV on average and up to 0.5, 32 changes of volume by 0.6 Å³ and up to 3.8, with transition metals' the worst, and 18 bindings with a vacancy by 0.07 eV and up to 0.2, and all three heats at saturation were 0.3 to 0.7 eV too high; no compound was checked; no magnet was checked in this functional."}, "notes": ["One atom of Mg took the place of one of Y or Rh in a ferromagnetic supercell of 60 atoms that repeats every 9.8 Å, and the atoms were relaxed in the fixed cell. Each of four unlike sites was calculated.", "An element's sites are numbered in the order in which the structure lists them.", "The remaining notes are on the crystal's structure and ground state.", "A real form can lie above another if it is made at high pressure or temperature. DFT can also misrank two forms, as r²SCAN puts rutile above anatase, and hcp Co above bcc."], "caution": "The crystal's structure or ground state is in some doubt; see the notes after the results.", "values": {"replaces": "Y", "site": ["Y", "6c", 0.4582, 0.5418, 0.5208], "heat_of_solution_from_its_element_eV": 0.06, "chemical_potential_of_the_replaced_atom_for_that_heat_from_its_element_eV": -0.11, "heat_of_solution_at_saturation_eV": 0.25, "change_of_volume_Å3_per_solute_atom": -8.9}, "structure": {"cell": {"a": 9.823, "c": 6.229}, "sites": [["Y", "2b", "1/3", "2/3", 0], ["Y", "6c", 0.1246, 0.8754, 0.2037], ["Y", "6c", 0.4582, 0.5418, 0.5208], ["Rh", "6c", 0.1892, 0.8108, 0.7798]], "relaxed_in": "r²SCAN", "starting_structure": "a calculated one from the Materials Project"}, "ground_state": {"method": "r²SCAN", "program": "dft", "energy_above_hull_meV_per_atom": 6, "magnetic_order": "ferromagnetic"}, "notes_on_the_results": {"notes": ["Its heat of solution on Y3 is 0.06 eV, counted from hcp Mg (space group P6_3/mmc). That is for the growth of the host that favours the solute most, with a chemical potential, counted from the element at 0 K, of −0.11 eV for Y, in equilibrium with solid Y₅Rh₂ (structure by analogy) and solid Y₅Rh₃ (structure by analogy). The heat would be 0.18 eV on Y1, 0.50 eV on Y2 and 0.97 eV on Rh, in the growth that favours each. At saturation the heat on Y3 is 0.25 eV, with chemical potentials, counted from the elements at 0 K, of −0.19 eV for Mg and −0.11 eV for Y, in equilibrium with solid Y₅Rh₂ (structure by analogy), solid Y₅Rh₃ (structure by analogy) and solid Y₄MgRh from the Materials Project. That heat depends on how stable solid Y₅Rh₂ and solid Y₅Rh₃ really are, for which only a predicted structure was used. The higher the heat at saturation, the less dissolves.", "With the Mg on Y3, relaxing moves the nearest atoms: 2 Rh by 0.05 Å inwards. The Mg ends 0.12 Å off the site, and as nearest neighbours has 2 Rh at 2.79 Å and 1 Y at 3.32 Å. By the cell's stress and the host's bulk modulus, each atom of Mg would shrink the crystal by 8.9 Å³, or 34% of a mean atom's volume. The Mg has next to no moment. It changes the crystal's net moment by +0.18 μB.", "On Y1 the Mg would change the volume by −11.3 Å³, and has 3 Rh at 2.84 Å. On Y2 it would change the volume by −8.5 Å³, and has 3 Rh at 2.83 Å. On Rh it would change the volume by +14.7 Å³, and has 8 Y at 3.09 to 3.46 Å.", "No site between the atoms was calculated. Each cell was relaxed again after the Mg had been pushed 0.3 Å off its place, so that no symmetry could hold it. That gained no more than 0.02 eV. A lower form may still have been missed. Zero-point motion and the entropy of vibrations are left out.", "The remaining notes are on the crystal's structure and ground state.", "The crystal lies 6 meV per atom above another structure of this formula, one built by analogy with a form of Pr₇Ru₃, in space group Pnma.", "DFT often gives a metal weak moments that the real one lacks, so this one's may not be real."]}, "run_times": {"this_property": ["Choice of a supercell: 3 s on 16 vCPUs (AMD EPYC).", "r²SCAN single point, 7 runs (spin-polarised): from 92 s (20 atoms, 324 k-points) to 17 min (60 atoms, 108 k-points) on 16 vCPUs (AMD EPYC), summing to 57 min.", "r²SCAN relaxation in a fixed cell, 12 runs (60 atoms, 18 k-points, spin-polarised): from 4.2 min (4 steps) to 8.7 min (5 steps) on 16 vCPUs (AMD EPYC), summing to 77 min.", "Together these used 36 vCPU-hours.", "Its runs, timed or not, include those on the perfect crystal, but not any shared ones behind its elements' energies and its competing phases."]}}